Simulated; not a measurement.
{"formula": "Ba2ZnAsN", "space_group": "P2_1/m", "property": "spin–orbit splittings at the band edges", "method": {"name": "r²SCAN with spin–orbit coupling", "program": "dft", "known_error": "In our tests on 11 semiconductors with no atom heavier than tellurium, r²SCAN's split-off energies were typically 5% under the measured ones (in Carrier and Wei, arXiv:cond-mat/0403409), while its gaps are usually too narrow, and its spin splittings have had only one test against measurement (Sakano et al., arXiv:1205.3005)."}, "notes": ["The bands, and so the gap, were made self-consistent with spin–orbit coupling, with no atom moved.", "The crystal has an inversion, which with time reversal keeps every level twofold, so no band's spins are split.", "Coordinates of k are in the reciprocal axes of the conventional cell."], "caution": "The crystal's structure or ground state is in some doubt; see the notes after the results.", "values": {"r²SCAN_gap_without_the_coupling_eV": 0.91, "r²SCAN_gap_with_the_coupling_eV": 0.9, "valence_top_at": "near k = (0.29, 0, −0.04)", "conduction_bottom_at": "near k = (0.37, 0.48, −0.33)", "valence_spin_splitting_meV": 0, "valence_spin_splitting_coefficient_α_eV_Å": 0, "conduction_spin_splitting_meV": 0, "conduction_spin_splitting_coefficient_α_eV_Å": 0}, "structure": {"cell": {"a": 7.117, "b": 4.17, "c": 9.127, "beta": 108.38}, "sites": [["Ba", "2e", 0.1846, 0.25, 0.379], ["Ba", "2e", 0.2083, 0.25, 0.9636], ["Zn", "2e", 0.5405, 0.25, 0.7502], ["As", "2e", 0.6603, 0.25, 0.3015], ["N", "2e", 0.8237, 0.25, 0.8279]], "relaxed_in": "r²SCAN+rVV10", "starting_structure": "a calculated one from the Alexandria database"}, "ground_state": {"method": "r²SCAN+rVV10", "program": "dft", "energy_above_hull_meV_per_atom": 0, "magnetic_order": "none"}, "notes_on_the_results": {"notes": ["Without the coupling, neither edge is a threefold level that lies clear of the other bands, so no split-off energy is given.", "The remaining notes are on the crystal's structure and ground state.", "At its size, the gap in r²SCAN+rVV10 is typically 20 to 40% too narrow, by our tests, and can be under half the real one."]}, "run_times": {"this_property": ["r²SCAN single point, 2 runs (10 atoms): 11 s (36 k-points) and 15 s (144 k-points) on 4 vCPUs (AMD EPYC).", "r²SCAN single point with band energies (10 atoms, 96 k-points, bands at 154 k-points): 14 s on 16 vCPUs (AMD EPYC).", "r²SCAN single point with band energies (10 atoms, 96 k-points, bands at 36 k-points): 15 s on 4 vCPUs (AMD EPYC).", "r²SCAN+SOC single point with band energies (10 atoms, 60 k-points, with a search for the band edges over many further k-points): 16 s on 16 vCPUs (AMD EPYC).", "Together these used 11 vCPU-minutes."]}}